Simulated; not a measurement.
{"formula": "Hf3TiZn2", "space_group": "P4mm", "property": "Bader charges", "method": {"name": "r²SCAN, with Bader's analysis of the density", "program": "our DFT code", "known_error": "In our tests on over 100 crystals, our DFT code's and VASP's mean charges of an element differed by 0.01 e in the median, and by about 0.3 e at most, in perchlorates, where our DFT code's match a calculation with all the electrons."}, "notes": ["A Bader charge is not an oxidation state: in a salt it's usually smaller, and in an alloy it also counts how the atoms share the space.", "Our own script averages the atoms' charges, and gives any maximum of the density on a bond between two like atoms of a non-metal or metalloid to those atoms.", "Electrons between the atoms, as in an electride, count as an atom's unless the density has a maximum there.", "The values leave out spin–orbit coupling."], "caution": "Some of these results are doubtful; see the notes after them.", "values": {"mean_charges_e": {"Hf": null, "Ti": 0.89, "Zn": -1.15}, "mean_basin_volumes_Å3": {"Hf": 19.0, "Ti": 13.2, "Zn": 20.1}, "electrons_outside_the_atoms_per_formula_unit": null}, "structure": {"cell": {"a": 3.194, "c": 10.979}, "sites": [["Hf", "1a", 0, 0, 0], ["Hf", "1a", 0, 0, 0.3287], ["Hf", "1b", 0.5, 0.5, 0.5182], ["Ti", "1b", 0.5, 0.5, 0.8275], ["Zn", "1a", 0, 0, 0.6863], ["Zn", "1b", 0.5, 0.5, 0.1633]], "relaxed_in": "r²SCAN", "starting_structure": "a calculated one from the Open Quantum Materials Database"}, "ground_state": {"method": "r²SCAN", "program": "our DFT code", "energy_above_hull_meV_per_atom": 10, "magnetic_order": "none"}, "notes_on_the_results": {"notes": ["The density has maxima away from the nuclei, whose 0.31 electrons per formula unit belong to no atom.", "Some are so faint that a small change of the density could remove them. Hf has +0.58 e with them and about +0.47 without, so its charge is not settled."]}, "run_times": {"this_property": ["Our DFT code, r²SCAN single point with Bader charges (6 atoms, 726 k-points): 47 s on 4 vCPUs (AMD EPYC)."]}}